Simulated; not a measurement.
{"material": "amorphous Ga₀.₉Zr₀.₁O₁.₅₅ on 4H-SiC", "family": "amorphous insulators on GaN and silicon carbide", "design": {"channel": "4H-SiC", "host": "Ga", "guest": "Zr", "share": 0.1, "nitrogen": 0}, "what": "one cell of amorphous Ga₀.₉Zr₀.₁O₁.₅₅", "formula": "Ga42Zr5O73", "method": "Quenched from the melt with the learned potential PET-MAD, which also gave the vibrations, and relaxed with its cell in r²SCAN (our DFT code). The gap with vibrations is from one snapshot, so its difference from the gap at rest is noisy. A gap is at Γ. It passes over one filled level for every 20 anions, and up to as many empty ones that are spread over fewer than ten atoms. The optical permittivity is from r²SCAN in VASP.", "check_against_measurements": {"summary": "Barriers for holes were compared with 18 photoemission values from three groups, mostly of simple oxides on GaN. A change of insulator within one group's values was 0.63 eV off, against 1.03 eV for predicting no change, but among the metal oxides alone it was hardly better than predicting no change. Barriers for electrons failed the same check (1.6 eV off, no better than no change), and oxynitrides, the interface's own dipole and the other properties are unchecked.", "properties": {"barrier for holes": {"bar": "missed, with an error in a change of 0.63 eV, where 0.5 was allowed and predicting no change gives 1.03", "least_change_taken_as_resolved": "0.65 eV"}}, "failed": {"barrier for electrons": "an error in a change of 1.63 eV, against a bar of 0.50 and 1.60 for predicting no change"}}, "known_limit": "Against 12 measured cases on GaN and SiC, ten of this method's conduction edges were within about 0.8 eV, as often high as low. MgO's was about 3 eV too low, and that of an oxide of Al and Ti 1.5 eV too high. So a change in the barrier for electrons between insulators was no better than predicting none.", "caveats": ["By our own rule, a cell is partly crystallised if its cations' strongest Bragg peak is over half a perfect crystal's. Glassy ones have 0.15 to 0.4 of it, and some lie between.", "The hybrid's gaps of these glasses can miss those of real films by about 2 eV either way. Silica's is 9.9 eV against a measured 8.9 (Afanas'ev and Stesmans, 2000), and MgO's barriers on GaN are 2.3 eV for holes and 0.1 for electrons, against a measured 1.2 and 2.8 (Supardan and colleagues, 2019)."], "quench_ps": 14.7, "partly_crystallised": false, "density_g_cm3": 5.227, "optical_permittivity_zz": 3.64, "gap_ev": {"r2scan": 2.927, "hse06": 4.071, "dielectric_dependent_pbe0": 5.059, "dielectric_dependent_pbe0_with_vibrations": 4.588}, "cations": {"Ga": {"anions_around": 4.548, "median_bond_angstrom": 1.884}, "Zr": {"anions_around": 6.8, "median_bond_angstrom": 2.139}}, "largest_force_left_ev_angstrom": 0.04, "structure_from_learned_potential": {"lattice_angstrom": [[11.346, 0.0, 0.0], [0.0, 11.346, 0.0], [0.0, 0.0, 11.346]], "sites_fractional": [["O", 0.7803, 0.3445, 0.394], ["O", 0.6631, 0.0395, 0.0807], ["O", 0.9544, 0.6481, 0.7435], ["O", 0.5454, 0.3316, 0.3323], ["O", 0.0232, 0.8368, 0.5741], ["O", 0.938, 0.5137, 0.3603], ["O", 0.8013, 0.4727, 0.147], ["Ga", 0.5178, 0.0483, 0.1568], ["O", 0.5449, 0.7959, 0.3277], ["O", 0.1041, 0.1036, 0.6722], ["O", 0.1174, 0.5086, 0.5561], ["O", 0.9434, 0.9115, 0.799], ["O", 0.4867, 0.0326, 0.3164], ["O", 0.4411, 0.1794, 0.0966], ["Ga", 0.3578, 0.9174, 0.9627], ["O", 0.6192, 0.8554, 0.8683], ["Ga", 0.7158, 0.6111, 0.1766], ["Ga", 0.0364, 0.8075, 0.7351], ["Zr", 0.7685, 0.5064, 0.4864], ["Zr", 0.1714, 0.7519, 0.0741], ["O", 0.3111, 0.7265, 0.201], ["Ga", 0.6152, 0.7039, 0.9359], ["Ga", 0.2375, 0.4091, 0.9254], ["Ga", 0.6401, 0.2437, 0.4367], ["Ga", 0.4144, 0.1861, 0.8887], ["Zr", 0.5491, 0.5595, 0.6687], ["Ga", 0.5378, 0.4142, 0.8952], ["O", 0.898, 0.4373, 0.5923], ["O", 0.8686, 0.2659, 0.0202], ["Ga", 0.1318, 0.449, 0.1874], ["Ga", 0.5234, 0.9396, 0.7487], ["Ga", 0.9902, 0.968, 0.2648], ["O", 0.1666, 0.7161, 0.7505], ["O", 0.9058, 0.8472, 0.3467], ["Zr", 0.9721, 0.6853, 0.2912], ["Zr", 0.701, 0.2221, 0.7752], ["Ga", 0.3977, 0.8101, 0.5584], ["O", 0.7261, 0.8856, 0.5273], ["O", 0.029, 0.3424, 0.2605], ["O", 0.7238, 0.2576, 0.5933], ["Ga", 0.7967, 0.1352, 0.116], ["O", 0.258, 0.1536, 0.9325], ["Ga", 0.0693, 0.4105, 0.4198], ["O", 0.7862, 0.0871, 0.8589], ["O", 0.1298, 0.3387, 0.8224], ["Ga", 0.395, 0.0685, 0.4621], ["O", 0.9179, 0.0908, 0.2028], ["O", 0.3862, 0.3574, 0.9205], ["O", 0.4982, 0.1969, 0.5185], ["Ga", 0.3998, 0.406, 0.365], ["Ga", 0.4244, 0.2948, 0.6215], ["O", 0.208, 0.5675, 0.9269], ["Ga", 0.9439, 0.0692, 0.768], ["Ga", 0.1229, 0.1293, 0.5059], ["O", 0.8827, 0.0877, 0.6092], ["O", 0.4273, 0.5669, 0.3299], ["O", 0.5783, 0.4243, 0.0593], ["O", 0.0353, 0.1339, 0.8997], ["Ga", 0.5522, 0.6406, 0.4038], ["O", 0.6951, 0.2553, 0.165], ["O", 0.2706, 0.169, 0.4617], ["Ga", 0.7308, 0.0455, 0.5752], ["Ga", 0.2726, 0.5443, 0.5823], ["O", 0.8802, 0.6647, 0.5009], ["O", 0.5286, 0.702, 0.5537], ["O", 0.204, 0.4816, 0.3373], ["O", 0.9494, 0.4735, 0.8898], ["Ga", 0.5274, 0.3118, 0.1691], ["Ga", 0.4681, 0.7735, 0.1836], ["O", 0.5713, 0.2306, 0.8921], ["O", 0.345, 0.2073, 0.7299], ["O", 0.6244, 0.0604, 0.7012], ["O", 0.0915, 0.6051, 0.1657], ["O", 0.343, 0.7545, 0.9575], ["Ga", 0.8706, 0.3821, 0.2645], ["O", 0.0759, 0.0057, 0.4028], ["O", 0.0612, 0.8425, 0.1774], ["Ga", 0.2792, 0.2308, 0.1395], ["O", 0.5425, 0.5851, 0.8558], ["Ga", 0.8733, 0.8298, 0.5048], ["O", 0.4956, 0.9494, 0.539], ["O", 0.5905, 0.6916, 0.1007], ["Ga", 0.3171, 0.6965, 0.809], ["O", 0.4098, 0.8189, 0.7247], ["O", 0.8412, 0.9055, 0.0257], ["O", 0.6997, 0.6054, 0.3375], ["Ga", 0.9807, 0.5793, 0.6012], ["O", 0.0303, 0.7225, 0.9593], ["Ga", 0.1877, 0.1882, 0.7814], ["O", 0.7273, 0.5666, 0.6811], ["O", 0.5946, 0.4918, 0.5057], ["Ga", 0.7373, 0.3659, 0.0402], ["O", 0.718, 0.4018, 0.8728], ["Ga", 0.8812, 0.7574, 0.0086], ["O", 0.448, 0.9126, 0.1006], ["O", 0.3037, 0.6798, 0.4997], ["O", 0.7731, 0.6571, 0.9292], ["O", 0.8519, 0.6981, 0.1586], ["O", 0.8921, 0.2568, 0.7603], ["O", 0.3538, 0.4111, 0.5248], ["O", 0.5317, 0.3821, 0.7156], ["Ga", 0.8956, 0.2659, 0.5925], ["Ga", 0.1352, 0.0716, 0.0133], ["Ga", 0.722, 0.9635, 0.9418], ["Ga", 0.9757, 0.3029, 0.8957], ["O", 0.1798, 0.3536, 0.0684], ["Ga", 0.81, 0.5358, 0.82], ["O", 0.3591, 0.5685, 0.7159], ["O", 0.1265, 0.7289, 0.3732], ["Ga", 0.2705, 0.6425, 0.34], ["O", 0.3594, 0.3482, 0.2174], ["O", 0.1963, 0.9213, 0.9915], ["O", 0.179, 0.1109, 0.1614], ["Ga", 0.5981, 0.9378, 0.4072], ["Ga", 0.1409, 0.866, 0.4614], ["O", 0.0309, 0.268, 0.4959], ["O", 0.6904, 0.0841, 0.4204], ["Ga", 0.0614, 0.5935, 0.8628], ["O", 0.2872, 0.917, 0.4956], ["O", 0.4382, 0.0175, 0.8674]]}, "structure_after_r2scan": {"lattice_angstrom": [[11.279, -0.216, 0.157], [-0.216, 11.014, 0.2], [0.157, 0.2, 11.652]], "sites_fractional": [["O", 0.7639, 0.3534, 0.3883], ["O", 0.6626, 0.039, 0.0901], ["O", 0.9528, 0.6547, 0.7423], ["O", 0.5137, 0.3197, 0.3304], ["O", 0.0293, 0.8426, 0.5666], ["O", 0.9322, 0.5245, 0.3568], ["O", 0.8063, 0.4782, 0.1436], ["Ga", 0.5149, 0.0506, 0.1635], ["O", 0.5459, 0.7911, 0.3266], ["O", 0.1228, 0.1039, 0.6423], ["O", 0.1131, 0.5207, 0.5628], ["O", 0.9469, 0.9049, 0.8022], ["O", 0.4914, 0.0309, 0.3188], ["O", 0.4376, 0.1874, 0.1225], ["Ga", 0.3661, 0.9128, 0.9679], ["O", 0.6129, 0.8581, 0.8841], ["Ga", 0.7188, 0.6148, 0.1811], ["Ga", 0.0428, 0.8181, 0.7221], ["Zr", 0.7655, 0.5097, 0.4849], ["Zr", 0.1834, 0.7323, 0.0688], ["O", 0.3161, 0.7159, 0.1996], ["Ga", 0.6119, 0.6982, 0.9436], ["Ga", 0.2333, 0.4081, 0.9264], ["Ga", 0.6286, 0.2524, 0.4345], ["Ga", 0.4063, 0.1887, 0.8842], ["Zr", 0.5518, 0.5606, 0.6728], ["Ga", 0.5409, 0.4118, 0.9056], ["O", 0.9, 0.4368, 0.5775], ["O", 0.8718, 0.2579, 0.0167], ["Ga", 0.146, 0.4261, 0.1954], ["Ga", 0.526, 0.9375, 0.7599], ["Ga", 0.0253, 0.9896, 0.2468], ["O", 0.1688, 0.7248, 0.7567], ["O", 0.933, 0.8543, 0.342], ["Zr", 0.9864, 0.697, 0.2764], ["Zr", 0.6956, 0.2315, 0.7729], ["Ga", 0.4063, 0.8117, 0.5588], ["O", 0.7338, 0.8915, 0.5133], ["O", 0.0194, 0.3399, 0.2707], ["O", 0.7268, 0.2594, 0.5969], ["Ga", 0.802, 0.1319, 0.1269], ["O", 0.2693, 0.1509, 0.9706], ["Ga", 0.0535, 0.4246, 0.4267], ["O", 0.7751, 0.0887, 0.8583], ["O", 0.1331, 0.3436, 0.8156], ["Ga", 0.4011, 0.0708, 0.4572], ["O", 0.8971, 0.0791, 0.2308], ["O", 0.3834, 0.361, 0.9238], ["O", 0.4961, 0.1974, 0.5298], ["Ga", 0.3539, 0.3697, 0.3705], ["Ga", 0.4264, 0.299, 0.6281], ["O", 0.2101, 0.5722, 0.9236], ["Ga", 0.9209, 0.0636, 0.7763], ["Ga", 0.1377, 0.1438, 0.4864], ["O", 0.8799, 0.0833, 0.618], ["O", 0.4173, 0.5483, 0.3378], ["O", 0.5839, 0.4235, 0.0622], ["O", 0.0502, 0.1255, 0.8745], ["Ga", 0.5429, 0.624, 0.4056], ["O", 0.7022, 0.2577, 0.1717], ["O", 0.2878, 0.1917, 0.4277], ["Ga", 0.7256, 0.0511, 0.5716], ["Ga", 0.2718, 0.5439, 0.5863], ["O", 0.8725, 0.6697, 0.5086], ["O", 0.5334, 0.696, 0.5492], ["O", 0.1979, 0.4781, 0.356], ["O", 0.9503, 0.4764, 0.8859], ["Ga", 0.54, 0.3094, 0.1764], ["Ga", 0.4726, 0.7695, 0.1875], ["O", 0.5658, 0.228, 0.8968], ["O", 0.336, 0.2093, 0.7386], ["O", 0.6237, 0.0604, 0.7004], ["O", 0.1046, 0.5908, 0.1693], ["O", 0.3589, 0.7459, 0.9566], ["Ga", 0.8672, 0.3885, 0.2649], ["O", 0.1003, 0.0171, 0.3887], ["O", 0.076, 0.836, 0.1672], ["Ga", 0.2605, 0.2156, 0.1217], ["O", 0.5428, 0.5823, 0.8575], ["Ga", 0.8815, 0.838, 0.4912], ["O", 0.5057, 0.9498, 0.5313], ["O", 0.5931, 0.6899, 0.1046], ["Ga", 0.3199, 0.6916, 0.8123], ["O", 0.4213, 0.8119, 0.7219], ["O", 0.8524, 0.9227, 0.0184], ["O", 0.6933, 0.6001, 0.3367], ["Ga", 0.9755, 0.5881, 0.6028], ["O", 0.0313, 0.7155, 0.9677], ["Ga", 0.1722, 0.1948, 0.7564], ["O", 0.7289, 0.5647, 0.6861], ["O", 0.5908, 0.482, 0.5144], ["Ga", 0.7474, 0.3678, 0.04], ["O", 0.7209, 0.4031, 0.8782], ["Ga", 0.8863, 0.7675, 0.0073], ["O", 0.445, 0.9137, 0.105], ["O", 0.3084, 0.6852, 0.5006], ["O", 0.7738, 0.6643, 0.9312], ["O", 0.8531, 0.7119, 0.1591], ["O", 0.8949, 0.259, 0.7612], ["O", 0.3416, 0.4038, 0.5364], ["O", 0.538, 0.3748, 0.7212], ["Ga", 0.8995, 0.2622, 0.5967], ["Ga", 0.1316, 0.0502, 0.9939], ["Ga", 0.7158, 0.9666, 0.9563], ["Ga", 0.9782, 0.3069, 0.893], ["O", 0.1514, 0.3443, 0.0547], ["Ga", 0.8127, 0.548, 0.8216], ["O", 0.358, 0.5649, 0.7167], ["O", 0.1367, 0.7322, 0.3715], ["Ga", 0.2741, 0.6383, 0.3451], ["O", 0.2916, 0.341, 0.2204], ["O", 0.2021, 0.906, 0.9759], ["O", 0.1389, 0.088, 0.1469], ["Ga", 0.6059, 0.9362, 0.4029], ["Ga", 0.1511, 0.8718, 0.4538], ["O", 0.0325, 0.2707, 0.4959], ["O", 0.6881, 0.0967, 0.4224], ["Ga", 0.0639, 0.6039, 0.8584], ["O", 0.2931, 0.9296, 0.503], ["O", 0.4323, 0.0185, 0.8628]]}, "run_times": ["r²SCAN and HSE06 on the channel's crystal in our DFT code (8 atoms): 8 s on 16 vCPUs (Intel Xeon).", "melt, quench and vibrations of the glass with PET-MAD, 6 runs (120 atoms): 2,066 to 2,532 s each on 4 vCPUs (AMD EPYC).", "r²SCAN relaxation of the glass in our DFT code, 6 runs (120 atoms): 149 to 357 s each on 16 vCPUs (AMD EPYC, Intel Xeon).", "levels of the glass in our DFT code, once with HSE06 and twice with dielectric-dependent PBE0, 6 runs (120 atoms): 392 to 522 s each on 16 vCPUs (AMD EPYC).", "melt and quench of the insulator on the channel with PET-MAD, 10 runs (292 atoms): 1,098 to 2,072 s each on 16 vCPUs (AMD EPYC).", "r²SCAN relaxation of the stack in our DFT code, 10 runs (388 atoms): 188 to 617 s each on 16 vCPUs (AMD EPYC, Intel Xeon)."]}